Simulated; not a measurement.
{"formula": "SrLa3Al8", "space_group": "R3m", "property": "electric field gradients and quadrupole couplings", "method": {"name": "r²SCAN", "program": "dft", "known_error": "In our tests on 74 crystals, 83 quadrupole couplings of various elements lay typically 10% from the measured ones, and within 25% four times in five, though small ones can be far off."}, "notes": ["The gradients are for atoms at rest. Vzz is the tensor's principal value of largest size. A coupling is the size of eQVzz/h, for the isotope's tabulated quadrupole moment Q (Stone, IAEA, INDC(NDS)-0833, 2021). A site's number counts its element's sites in the structure's order."], "caution": "Some of these results are doubtful; see the notes after them.", "structure": {"cell": {"a": 5.766, "c": 28.236}, "sites": [["Sr", "3a", 0, 0, 0], ["La", "3a", 0, 0, 0.1243], ["La", "3a", 0, 0, 0.5], ["La", "3a", 0, 0, 0.6254], ["Al", "3a", 0, 0, 0.3125], ["Al", "3a", 0, 0, 0.8123], ["Al", "9b", 0.1663, 0.8337, 0.3966], ["Al", "9b", 0.1674, 0.8326, 0.8951]], "relaxed_in": "r²SCAN", "starting_structure": "a calculated one from the Alexandria database"}, "values": {"sites": {"Sr": {"Vzz_1e21_V_per_m2": null}, "La1": {"Vzz_1e21_V_per_m2": 1.65, "asymmetry": 0.0, "isotope": "139La", "quadrupole_coupling_size_MHz": 8.21, "highest_NQR_line_MHz": 1.76}, "La2": {"Vzz_1e21_V_per_m2": null}, "La3": {"Vzz_1e21_V_per_m2": -1.11, "asymmetry": 0.0, "isotope": "139La", "quadrupole_coupling_size_MHz": 5.54, "highest_NQR_line_MHz": 1.19}, "Al1": {"Vzz_1e21_V_per_m2": 1.32, "asymmetry": 0.0, "Vzz_axis": "along c", "isotope": "27Al", "quadrupole_coupling_size_MHz": 4.7, "highest_NQR_line_MHz": 1.41}, "Al2": {"Vzz_1e21_V_per_m2": 1.32, "asymmetry": 0.0, "Vzz_axis": "along c", "isotope": "27Al", "quadrupole_coupling_size_MHz": 4.69, "highest_NQR_line_MHz": 1.41}, "Al3": {"Vzz_1e21_V_per_m2": 1.3, "asymmetry": 0.1, "Vzz_axis": "at 34° to its shortest bond (to Al)", "isotope": "27Al", "quadrupole_coupling_size_MHz": 4.61, "highest_NQR_line_MHz": 1.38}, "Al4": {"Vzz_1e21_V_per_m2": 1.37, "asymmetry": 0.13, "Vzz_axis": "at 35° to its shortest bond (to Al)", "isotope": "27Al", "quadrupole_coupling_size_MHz": 4.85, "highest_NQR_line_MHz": 1.45}}}, "ground_state": {"method": "r²SCAN", "program": "dft", "energy_above_hull_meV_per_atom": 7, "magnetic_order": "none"}, "notes_on_the_results": {"notes": ["In 10²¹ V/m², Vzz comes out as +0.29 (asymmetry 0.00) at Sr and −0.42 (asymmetry 0.00) at La2. That isn't given as a value, since it changes much with the k-points.", "By Löwdin's projections, Al1's p orbital along the axis of Vzz holds 0.64 electrons, and the two across it 0.77 each on average; Al2's p orbital along the axis of Vzz holds 0.64 electrons, and the two across it 0.76 each on average; Al4's p orbital along the axis of Vzz holds 0.64 electrons, and the two across it 0.77 each on average. These counts move charge from anions to cations, so they compare only between sites with like neighbours, and to about 0.03 electron. In our tests an imbalance of under 0.2 electron followed the gradient poorly.", "At La1 and La3, a coarser mesh of k-points may change the gradient by up to a quarter, or by 0.04 × 10²¹ V/m² where it is small."]}, "run_times": {"this_property": ["r²SCAN single point with electric field gradients (12 atoms, 864 k-points): 11 s on 16 vCPUs (AMD EPYC).", "r²SCAN single point with electric field gradients (12 atoms, 392 k-points): 21 s on 4 vCPUs (AMD EPYC).", "r²SCAN single point (12 atoms, 392 k-points): 30 s on 4 vCPUs (AMD EPYC).", "Together these used 6.3 vCPU-minutes."]}}